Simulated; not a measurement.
{"formula": "Li4PdGeO6", "space_group": "C2", "property": "electric field gradients and quadrupole couplings", "method": {"name": "r²SCAN", "program": "dft", "known_error": "In our tests on 74 crystals, 83 quadrupole couplings of various elements lay typically 10% from the measured ones, and within 25% four times in five, though small ones can be far off."}, "notes": ["The gradients are for atoms at rest. Vzz is the tensor's principal value of largest size. A coupling is the size of eQVzz/h, for the isotope's tabulated quadrupole moment Q (Stone, IAEA, INDC(NDS)-0833, 2021). A site's number counts its element's sites in the structure's order.", "The remaining notes are on the crystal's structure and ground state.", "In our tests on compounds of Rh, Ir, Pd, Pt or Au with oxygen or a halogen, the gap in r²SCAN was typically 30 to 50% narrower than HSE06's, which may itself be too wide."], "caution": "Some of these results are doubtful; see the notes after them.", "structure": {"cell": {"a": 5.036, "b": 8.715, "c": 5.054, "beta": 109.6}, "sites": [["Li", "2a", 0, 0, 0], ["Li", "2a", 0, 0.3241, 0], ["Li", "2a", 0, 0.6672, 0], ["Li", "2b", 0, 0.1629, 0.5], ["Pd", "2b", 0, 0.8299, 0.5], ["Ge", "2b", 0, 0.4961, 0.5], ["O", "4c", 0.2224, 0.6557, 0.7299], ["O", "4c", 0.2359, 0.4896, 0.2746], ["O", "4c", 0.243, 0.3438, 0.7281]], "relaxed_in": "r²SCAN", "starting_structure": "a calculated one from the Open Quantum Materials Database"}, "values": {"sites": {"Li1": {"Vzz_1e21_V_per_m2": 0.098, "asymmetry": 0.12, "Vzz_axis": "towards a neighbouring O", "isotope": "7Li", "quadrupole_coupling_size_MHz": 0.094, "highest_NQR_line_MHz": 0.047}, "Li2": {"Vzz_1e21_V_per_m2": 0.059, "asymmetry": 0.86, "Vzz_axis": "towards a neighbouring O", "isotope": "7Li", "quadrupole_coupling_size_MHz": 0.057, "highest_NQR_line_MHz": 0.032}, "Li3": {"Vzz_1e21_V_per_m2": -0.146, "asymmetry": 0.06, "Vzz_axis": "towards a neighbouring O", "isotope": "7Li", "quadrupole_coupling_size_MHz": 0.142, "highest_NQR_line_MHz": 0.071}, "Li4": {"Vzz_1e21_V_per_m2": 0.014, "asymmetry": 0.19, "Vzz_axis": "towards a neighbouring O", "isotope": "7Li", "quadrupole_coupling_size_MHz": 0.014, "highest_NQR_line_MHz": 0.007}, "Pd": {"Vzz_1e21_V_per_m2": null}, "Ge": {"Vzz_1e21_V_per_m2": 1.33, "asymmetry": 0.81, "isotope": "73Ge", "quadrupole_coupling_size_MHz": 6.32, "highest_NQR_line_MHz": 0.996}, "O1": {"Vzz_1e21_V_per_m2": -10.1, "asymmetry": 0.81, "isotope": "17O", "quadrupole_coupling_size_MHz": 6.22, "highest_NQR_line_MHz": 1.7}, "O2": {"Vzz_1e21_V_per_m2": -10.5, "asymmetry": 0.89, "isotope": "17O", "quadrupole_coupling_size_MHz": 6.47, "highest_NQR_line_MHz": 1.74}, "O3": {"Vzz_1e21_V_per_m2": -10.2, "asymmetry": 0.87, "isotope": "17O", "quadrupole_coupling_size_MHz": 6.34, "highest_NQR_line_MHz": 1.71}}}, "ground_state": {"method": "r²SCAN", "program": "dft", "energy_above_hull_meV_per_atom": 0, "magnetic_order": "none"}, "notes_on_the_results": {"notes": ["In 10²¹ V/m², Vzz comes out as +0.13 (asymmetry 0.49) at Pd. That isn't given as a value, since it's what is left of large parts that cancel, on which our codes have disagreed.", "Where the asymmetry is near 1, Vzz's sign and axis say little."]}, "run_times": {"this_property": ["r²SCAN single point with electric field gradients (12 atoms, 448 k-points): 38 s on 4 vCPUs (Intel Xeon)."]}}